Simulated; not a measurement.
{"formula": "Ba2SiAsP", "space_group": "Pmmn", "property": "Bader charges", "method": {"name": "r²SCAN+rVV10, with Bader's analysis of the density", "program": "our DFT code", "known_error": "In our tests on over 100 crystals, our DFT code's and VASP's mean charges of an element differed by 0.01 e in the median, and by about 0.3 e at most, in perchlorates, where our DFT code's match a calculation with all the electrons."}, "notes": ["A Bader charge is not an oxidation state: in a salt it's usually smaller, and in an alloy it also counts how the atoms share the space.", "Our own script averages the atoms' charges, and gives any maximum of the density on a bond between two like atoms of a non-metal or metalloid to those atoms.", "Electrons between the atoms, as in an electride, count as an atom's unless the density has a maximum there."], "structure": {"origin_choice": 2, "cell": {"a": 4.356, "b": 8.817, "c": 7.712}, "sites": [["Ba", "4e", 0.25, 0.0115, 0.2451], ["Si", "2a", 0.25, 0.25, 0.5892], ["As", "2a", 0.25, 0.25, 0.8911], ["P", "2b", 0.25, 0.75, 0.5367]], "relaxed_in": "r²SCAN+rVV10", "starting_structure": "a calculated one from the Alexandria database"}, "values": {"mean_charges_e": {"Ba": 1.29, "Si": 0.26, "As": -1.5, "P": -1.34}, "mean_basin_volumes_Å3": {"Ba": 28.7, "Si": 19.7, "As": 39.8, "P": 31.2}}, "ground_state": {"method": "r²SCAN+rVV10", "program": "our DFT code", "energy_above_hull_meV_per_atom": 129, "magnetic_order": "none"}, "run_times": {"this_property": ["Our DFT code, r²SCAN+rVV10 single point with Bader charges (10 atoms, 320 k-points): 5 s on 16 vCPUs (AMD EPYC)."]}}